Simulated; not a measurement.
{"formula": "TlNiAsBr6", "space_group": "P312", "property": "electric field gradients and quadrupole couplings", "method": {"name": "r²SCAN+U+rVV10 (U = 2.4 eV on Ni)", "program": "our DFT code", "known_error": "In our tests on 74 crystals, none a known magnet or with a U, 83 quadrupole couplings lay typically 10% from the measured ones, but small ones can be far off, and in four salts with nearly degenerate d orbitals Fe's Mössbauer splittings were mostly 1.6 to 3 times too large."}, "notes": ["The gradients are for atoms at rest. Vzz is the tensor's principal value of largest size. A coupling is the size of eQVzz/h, for the isotope's tabulated quadrupole moment Q (Stone, IAEA, INDC(NDS)-0833, 2021).", "Spin–orbit coupling is left out, which can move the gradients at and beside Tl. In our tests it moved some heavy elements' by next to nothing, and Bi's in Bi₂Se₃ by over half.", "The gradient at Ni is less sure than the known error says. In our repeats of gradients over 0.3 × 10²¹ V/m² that passed our other checks, our DFT code's and VASP's sizes differed by over a quarter at 17 of 48 sites of Ni and 12 of 44 of Ir, against 4% of all others.", "We haven't compared a gradient at Tl with measurement, so the known error doesn't cover it.", "The gradients are those of the magnetic state, whose order, uneven filling of the orbitals or slight distortion can give a site a gradient or an asymmetry that the structure's symmetry forbids. Where it makes a site's atoms differ, the largest is given. An NQR line leaves out the hyperfine field of that order, which would split it.", "The remaining notes are on the crystal's structure and ground state.", "In our tests on five chlorides and bromides, the gap in r²SCAN with a U was up to 1.5 eV too narrow.", "r²SCAN+U+rVV10 can choose the wrong magnetic order, or give one to a crystal that really has none."], "values": {"sites": {"Tl": {"Vzz_1e21_V_per_m2": -6.06, "asymmetry": 0.0}, "Ni": {"Vzz_1e21_V_per_m2": 0.36, "asymmetry": 0.0, "isotope": "61Ni", "quadrupole_coupling_size_MHz": 1.41, "highest_NQR_line_MHz": 0.707}, "As": {"Vzz_1e21_V_per_m2": 0.115, "asymmetry": 0.0, "isotope": "75As", "quadrupole_coupling_size_MHz": 0.865, "highest_NQR_line_MHz": 0.433}, "Br": {"Vzz_1e21_V_per_m2": -26.5, "asymmetry": 0.72, "Vzz_axis": "at 89° to its shortest bond (to Ni)", "isotope": "79Br", "quadrupole_coupling_size_MHz": 198, "highest_NQR_line_MHz": 107}}}, "structure": {"cell": {"a": 6.71, "c": 7.187}, "sites": [["Tl", "1a", 0, 0, 0], ["Ni", "1d", "1/3", "2/3", 0.5], ["As", "1f", "2/3", "1/3", 0.5], ["Br", "6l", 0.0104, 0.3725, 0.7088]], "relaxed_in": "r²SCAN+U+rVV10 (U = 2.4 eV on Ni)", "starting_structure": "a calculated one from the Alexandria database"}, "ground_state": {"method": "r²SCAN+U+rVV10", "program": "our DFT code", "energy_above_hull_meV_per_atom": 60, "magnetic_order": "antiferromagnetic"}, "notes_on_the_results": {"notes": ["By Löwdin's projections, Br's p orbital along the axis of Vzz holds 1.95 electrons, and the two across it 1.70 each on average. These counts move charge from anions to cations, so they compare only between sites with like neighbours, and to about 0.03 electron. In our tests such counts followed large changes of a gradient, but not always those of about 10%."]}, "run_times": {"this_property": ["Our DFT code, r²SCAN+U+rVV10 single point with electric field gradients (18 atoms, 75 k-points, spin-polarised): 47 s on 16 vCPUs (Intel Xeon).", "Our DFT code, r²SCAN+U+rVV10 single point (18 atoms, 75 k-points, spin-polarised): 29 s on 16 vCPUs (Intel Xeon).", "Together these used 20 vCPU-minutes."]}}